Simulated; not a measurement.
{"formula": "Sr2CaBiO6", "space_group": "R-3", "property": "relaxed structure and formation energy", "method": {"name": "r²SCAN", "program": "dft", "known_error": "On oxides and halides in our tests, it missed measured formation enthalpies by 0.07 eV per atom and volumes by 1% on average. Its competing phases and elements may have used any of our builds. Put on one zero, their energies agreed within 0.13 meV per atom in nine of ten, but about one magnetic run in fifty ended in another state."}, "notes": ["A learned potential took the relaxation's first steps, and DFT finished it. No distortion of lower symmetry was looked for, except any that an order of spins or orbitals brings, so the crystal may be unstable against one.", "The values with spin–orbit coupling rest on a further run, with no atom moved and the spins started along c. All the others leave it out. In our tests on four compounds of Pb, formation energies lay 0.12 eV per atom below measured enthalpies on average without the coupling, and 0.03 below with it.", "The hull is built from a list of measured and predicted phases of these elements, in the same method. Most of those were relaxed by a learned potential and then loosely by DFT, which in a few left the potential's cell as it was.", "Without spin–orbit coupling, which lowers free atoms of Tl, Pb, Bi and Po, the cohesive energy is too high.", "The states at the Fermi level are averaged over about 0.1 eV.", "Through its 9 O, Sr shares faces with 1 Ca and 1 Bi, edges with 6 Sr, 3 Ca and 3 Bi, and corners with 6 Sr. Through its 6 O, Ca shares faces with 2 Sr, edges with 6 Sr, and corners with 6 Bi. Through its 6 O, Bi shares faces with 2 Sr, edges with 6 Sr, and corners with 6 Ca.", "The formation energy is relative to fcc Sr (ferromagnetic in r²SCAN, unlike the real metal; the moments lower that metal by about 8 meV per Sr atom), fcc Ca, rhombohedral Bi and O₂ molecules.", "Our list of phases has no other structure of this formula, so none was compared.", "r²SCAN can give a metal moments that are too large, or that the real one lacks, and can choose the wrong order."], "caution": "Some of these results are doubtful; see the notes after them.", "structure": {"cell": {"a": 6.057, "c": 14.346}, "sites": [["Sr", "6c", 0, 0, 0.2582], ["Ca", "3a", 0, 0, 0], ["Bi", "3b", 0, 0, 0.5], ["O", "18f", 0.0235, 0.4238, 0.2499]], "relaxed_in": "r²SCAN", "before_relaxation": {"source": "a calculated one from the Open Quantum Materials Database", "space_group": "R-3", "cell": {"a": 6.006, "c": 14.449}, "sites": [["Sr", "6c", 0, 0, 0.2568], ["Ca", "3a", 0, 0, 0], ["Bi", "3b", 0, 0, 0.5], ["O", "18f", 0.0196, 0.4211, 0.2498]]}}, "values": {"formation_energy_eV_per_atom": -2.217, "energy_above_hull_meV_per_atom": 98, "cohesive_energy_eV_per_atom": 4.72, "band_gap_eV": 0.0, "states_at_fermi_level_per_eV_per_atom": 0.65, "unenhanced_sommerfeld_coefficient_mJ_per_K2_per_mol_of_atoms": 1.52, "density_g_per_cm3": 5.69, "volume_Å3_per_atom": 15.19, "magnetic_order": "ferromagnetic", "kind_of_order_is_decided_in_this_method": true, "net_moment_μB_per_formula_unit": 1.0, "formation_energy_with_spin_orbit_eV_per_atom": -2.171, "band_gap_with_spin_orbit_eV": 0.0, "states_at_fermi_level_with_spin_orbit_per_eV_per_atom": 0.64, "dimensions_of_bonding": 3, "is_polar": false, "nearest_neighbours_Å": {"Bi–O": 2.09, "Ca–O": 2.29, "Sr–O": 2.5}, "neighbours": {"Sr": "9 O (3 at 2.50, 3 at 2.85 and 3 at 3.17 Å) [3 more O at 3.57 Å]", "Ca": "6 O at 2.29 Å [CaO₆ octahedron, angles 85 to 95°]", "Bi": "6 O at 2.09 Å [BiO₆ octahedron]", "O": "1 Bi at 2.09 Å, 1 Ca at 2.29 Å and 3 Sr (1 at 2.50, 1 at 2.85 and 1 at 3.17 Å)"}, "shortest_distances_of_other_pairs_Å": {"Sr–Bi": 3.47, "Sr–Ca": 3.66}, "lowest_mixture_of_other_formulas": [{"formula": "Sr3CaBi2O9", "space_group": "P-1", "share_of_atoms": 0.75, "formation_energy_eV_per_atom": -2.238, "structure_is_by_analogy": true}, {"formula": "SrO2", "space_group": "C2/c", "share_of_atoms": 0.15, "formation_energy_eV_per_atom": -2.097, "structure_is_from": "OQMD"}, {"formula": "CaO", "space_group": "Fm-3m", "share_of_atoms": 0.1, "formation_energy_eV_per_atom": -3.219, "structure_is_from": "the Materials Project"}], "energy_above_that_mixture_meV_per_atom": 98}, "notes_on_the_results": {"notes": ["The SrO₂ in the mixture lies 9 meV per atom below a measured form, which is in space group I4/mmm (COD 1010114).", "The crystal's carriers and moments are those of holes in its anions' p bands. A functional without exact exchange spreads such holes too far, and so can a hybrid on the same symmetric structure. A real crystal would probably trap them, on single anions or in bonds between two, and not be a magnetic metal."]}, "run_times": {"relaxation_and_ground_state": ["The learned potential PET-MAD, first guess at the structure, which DFT may not use (10 atoms): 15 s on 4 vCPUs (AMD EPYC).", "r²SCAN single point, 5 runs (10 atoms): from 10 s (4×4×4 k-mesh, spin-polarised) to 28 s (5×5×5 k-mesh, spin-polarised, light settings) on 4 vCPUs (Intel Xeon), summing to 83 s.", "r²SCAN single point, 7 runs: from 5 s (20 atoms, 64 k-points, spin-polarised, light settings) to 18 s (10 atoms, 640 k-points, spin-polarised) on 16 vCPUs, summing to 75 s.", "r²SCAN relaxation (10 atoms, 7×7×7 k-mesh, spin-polarised, 4 steps): 15 s on 16 vCPUs (Intel Xeon).", "r²SCAN single point with band energies, 3 runs (10 atoms, 640 k-points, spin-polarised): from 16 s (bands at 25 k-points) to 29 s (bands at 246 k-points) on 16 vCPUs (Intel Xeon), summing to 61 s.", "r²SCAN single point with density of states (10 atoms, 5×5×5 k-mesh, 10×10×10 k-mesh for the density of states, spin-polarised): 20 s on 16 vCPUs (Intel Xeon).", "r²SCAN+SOC single point with density of states (10 atoms, 5×5×5 k-mesh, 10×10×10 k-mesh for the density of states): 69 s on 16 vCPUs (Intel Xeon).", "Together these used 71 vCPU-minutes."]}}